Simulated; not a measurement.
{"formula": "Zn4SeS3", "space_group": "P-43m", "property": "a dopant's or impurity's charge states, levels and formation energy", "of": {"defect": "Ru on Zn's site"}, "series": ["Guests on Zn's site in Zn4SeS3 (P-43m)", "Ru on Zn's site in different crystals"], "results": {"r²SCAN": {"method": {"name": "r²SCAN supercell at one k-point, searched from several starting structures in PBEsol, corrected for its size, and set against HSE06's band edges, with the energies of the states that are stable or nearly so from a larger supercell of 96 atoms", "program": "VASP 6.6.1 for the supercells and the alignment of the band edges, and our DFT code for the host's permittivities, gap in HSE06 and competing phases, with our own scripts for the search, the relaxations and the size correction", "known_error": "As it's run here, against 33 measured levels of 4d and 5d metals on a site (21 in Si or Ge), this method was 0.18 eV off on average, or 14% of the gap (35% at worst), and mostly too high, where guessing mid-gap is 26% off. Any that it didn't find in the gap (5) count as at its edge. That passed our mark. The tests of the method as it's run here weren't blind: the calculation, and our rules for which values count, were refined after results on those cases had been seen, though nothing was fitted to them. Formation energies were checked only for 8 interstitial 3d metals in Si, and were 0.43 eV (16%) from measured ones on average, and mostly too low.", "formation_energies": "They are VASP's, all lowered by 0.02 eV, which is our DFT code's difference from it on single points at a charge of 0, each with its own elements. That is because VASP's PAW files here are lighter."}, "values": {"host_band_gap_in_HSE06_eV": 3.03, "stable_charges": [2, 1, 0, -1], "transition_levels": [{"charges": "+2/+1", "above_valence_band_eV": 0.66, "below_conduction_band_eV": 2.37}, {"charges": "+1/0", "above_valence_band_eV": 1.29, "below_conduction_band_eV": 1.74}, {"charges": "0/-1", "above_valence_band_eV": 2.07, "below_conduction_band_eV": 0.96}], "formation_energy_with_fermi_level_at_valence_band_top_eV": {"+3": 1.18, "+2": 0.49, "+1": 1.16, "0": 2.45, "-1": 4.52, "-2": 7.93}, "formation_energy_with_fermi_level_in_mid_gap_eV": 2.45, "growth_for_these_energies": {"favours_the_defect": "most", "chemical_potentials_from_elements_at_0_K_eV": {"Ru": 0.0, "Zn": -0.91}, "in_equilibrium_with": ["the phases into which the crystal would decompose, in its place", "elemental Ru", "solid RuS₂ from the Materials Project", "solid ZnS from the Materials Project"]}, "unpaired_electrons": {"+2": 0, "+1": 1, "0": null, "-1": 3}, "capture_of_a_carrier": {"charge_before": 1, "captures": "electron", "zero_phonon_line_eV": 1.74, "relaxation_energy_eV": 0.33, "mean_phonon_energy_meV": 32, "huang_rhys_factor": 10.5, "classical_barrier_to_nonradiative_capture_eV": 1.49, "emission_peak_if_radiative_eV": 1.41, "emission_width_at_300_K_eV": 0.33}}, "bader_charges": {"method": "Bader's partition of r²SCAN's density in our DFT code, on VASP's structures and spins, in units of e. They are usually much smaller than formal charges.", "by_the_cell's_charge": {"+2": {"guest": 0.79, "atom_that_it_replaces": 0.93, "nearest_neighbours": [{"element": "Se", "count": 1, "mean_charge": -0.54, "in_the_perfect_crystal": -0.84}, {"element": "S", "count": 3, "mean_charge": -0.72, "in_the_perfect_crystal": -0.97}]}, "+1": {"guest": 0.73, "atom_that_it_replaces": 0.93, "nearest_neighbours": [{"element": "Se", "count": 1, "mean_charge": -0.6, "in_the_perfect_crystal": -0.84}, {"element": "S", "count": 3, "mean_charge": -0.82, "in_the_perfect_crystal": -0.97}]}, "0": {"guest": 0.61, "atom_that_it_replaces": 0.93, "nearest_neighbours": [{"element": "Se", "count": 1, "mean_charge": -0.66, "in_the_perfect_crystal": -0.84}, {"element": "S", "count": 3, "mean_charge": -0.91, "in_the_perfect_crystal": -0.97}]}, "−1": {"guest": 0.46, "atom_that_it_replaces": 0.93, "nearest_neighbours": [{"element": "Se", "count": 1, "mean_charge": -0.82, "in_the_perfect_crystal": -0.84}, {"element": "S", "count": 3, "mean_charge": -0.95, "in_the_perfect_crystal": -0.97}]}}}, "second_code": {"method": "Our DFT code repeated the stable states in r²SCAN as single points on VASP's structures and spins, with its own PAW files and its own energies of the elements. It then searched each for a lower electronic state, with the spin free and the atoms held. The structures, the band edges, any change in a larger supercell and any hydrogen-like estimate are taken from the first calculation, so those aren't checked.", "levels_above_valence_band": {"(+2/+1)": {"VASP_eV": 0.66, "dft_eV": 0.66, "difference_as_percent_of_the_gap": 0.0}, "(+1/0)": {"VASP_eV": 1.29, "dft_eV": 1.29, "difference_as_percent_of_the_gap": -0.2}, "(0/−1)": {"VASP_eV": 2.07, "dft_eV": 2.05, "difference_as_percent_of_the_gap": -0.7}}, "formation_energy_from_the_elements_in_mid_gap": {"VASP_eV": 3.38, "dft_eV": 3.36, "difference_as_percent": -0.5}, "search_by_charge": {"+2": "It found no state more than 0.05 eV lower.", "+1": "It found no state more than 0.05 eV lower.", "0": "It found no state more than 0.05 eV lower.", "−1": "It found no state more than 0.05 eV lower."}}, "g0w0": {"method": "Our DFT code ran G₀W₀ from r²SCAN, without spin–orbit coupling, on the host's own cell, with a k-mesh of 3×3×3, and on the defect's closed shells, with the supercell's 48 sites and one k-point. A closed shell's quasiparticle gives the level with the atoms held, and our own code corrects that for the cell's size, taking its charge as a point. VASP's energy of the relaxation that follows is added where an electron leaves, and subtracted where one arrives. A level that takes several electrons at once is the mean of its steps. These levels weren't converged in the cell's size or checked against measurements, and a d or f level can depend strongly on the functional from which G₀W₀ starts.", "host's_gap_eV": 3.4, "levels": {"(+2/+1)": {"r²SCAN's_level_as_percent_of_HSE06's_gap": 22, "G₀W₀'s_level_above_its_valence_band_eV": 0.86, "as_percent_of_its_gap": 25, "steps": [{"from_charge": 2, "to_charge": 1, "G₀W₀'s_level_with_the_atoms_held_eV": 1.1, "r²SCAN's_relaxation_energy_eV": 0.38, "change_in_a_larger_supercell_eV": 0.14}]}}}}, "HSE06": {"method": {"name": "HSE06 supercell at one k-point, with the atoms relaxed from where r²SCAN left them after a search in PBEsol, and corrected for its size, with r²SCAN's changes of energy in a larger supercell of 96 atoms", "program": "Our DFT code, after the semilocal runs in VASP 6.6.1, with our own scripts for the search, the relaxations and the size correction", "known_error": "As it's run here, against 33 measured levels of 4d and 5d metals on a site (21 in Si or Ge), this method was 0.12 eV off on average, or 10% of the gap (32% at worst), and mostly too high, where guessing mid-gap is 26% off. Any that it didn't find in the gap (6) count as at its edge. That passed our mark. The tests of the method as it's run here weren't blind: the calculation, and our rules for which values count, were refined after results on those cases had been seen, though nothing was fitted to them."}, "values": {"host_band_gap_eV": 3.03, "stable_charges": [2, 1, 0, -1], "transition_levels": [{"charges": "+2/+1", "above_valence_band_eV": 0.48, "below_conduction_band_eV": 2.56}, {"charges": "+1/0", "above_valence_band_eV": 1.11, "below_conduction_band_eV": 1.93}, {"charges": "0/-1", "above_valence_band_eV": 2.06, "below_conduction_band_eV": 0.97}]}}, "DD-RSH-CAM": {"method": {"name": "DD-RSH-CAM supercell at one k-point, with the atoms relaxed from where r²SCAN left them after a search in PBEsol, and corrected for its size, with r²SCAN's changes of energy in a larger supercell of 96 atoms", "program": "Our DFT code, after the semilocal runs in VASP 6.6.1, with our own scripts for the search, the relaxations and the size correction", "known_error": "As it's run here, against 31 measured levels of 4d and 5d metals on a site (21 in Si or Ge), this method was 0.17 eV off on average, or 13% of the gap (32% at worst), and mostly too high, where guessing mid-gap is 25% off. Any that it didn't find in the gap (6) count as at its edge. That passed our mark. It gave no value for 2 more. The tests of the method as it's run here weren't blind: the calculation, and our rules for which values count, were refined after results on those cases had been seen, though nothing was fitted to them."}, "values": {"host_band_gap_eV": 3.71, "stable_charges": [2, 1, 0, -1], "transition_levels": [{"charges": "+2/+1", "above_valence_band_eV": 0.67, "below_conduction_band_eV": 3.04}, {"charges": "+1/0", "above_valence_band_eV": 1.08, "below_conduction_band_eV": 2.63}, {"charges": "0/-1", "above_valence_band_eV": 2.6, "below_conduction_band_eV": 1.1}], "capture_of_a_carrier": {"charge_before": -1, "captures": "hole", "zero_phonon_line_eV": 2.6, "relaxation_energy_eV": 0.23, "mean_phonon_energy_meV": 29, "huang_rhys_factor": 8.0, "classical_barrier_to_nonradiative_capture_eV": 5.99, "emission_peak_if_radiative_eV": 2.37, "emission_width_at_300_K_eV": 0.27}}}}, "formation_energy_from_the_elements_in_mid_gap": {"about": "The guest comes from its element at 0 K, and any atom that it replaces returns to its own, so no compound limits their chemical potentials. The Fermi level is in the middle of HSE06's gap, and each method has its own lowest charge there. The elements have r²SCAN's structures and magnetic orders in each method, but for weak moments and moves worth under 0.05 eV, and any change that r²SCAN found in a larger supercell is added in each. Unless it's noted otherwise, the r²SCAN and rev-vdW-DF2 values are VASP's, shifted by our DFT code's difference from it on single points in r²SCAN. The HSE06 value comes from the same code and supercells as its levels, with no dispersion forces. The rev-vdW-DF2 value comes from single points in VASP on r²SCAN's structures and spins, at each charge within 0.5 eV of the lowest in r²SCAN. HSE06's and rev-vdW-DF2's formation energies haven't been checked against measurements. HSE06's value rests on elemental Ru, and a hybrid is poorly suited to a metal with partly filled d bands.", "r²SCAN": {"program": "VASP, shifted towards our DFT code", "charge": 0, "energy_eV": 3.36}, "HSE06": {"program": "our DFT code", "charge": 0, "energy_eV": 2.89, "by_charge_with_fermi_level_at_valence_band_top_eV": {"+2": 1.31, "+1": 1.78, "0": 2.89, "−1": 4.96}}, "rev-vdW-DF2": {"program": "VASP, shifted towards our DFT code", "charge": 0, "energy_eV": 3.62}, "agreement": {"on_the_sign": "they agree", "spread_eV": 0.73, "spread_as_percent_of_the_mean_size": 22}}, "explaining_quantities": {"about": "These are for the first supercell, and the charges that came out stable, except those whose energy is only an estimate. Each functional relaxes from the last one's structure, and stops once it's predicted to gain under 8 meV more (16 in r²SCAN, after its first step), so distances may be a few hundredths of an Å off its own minimum, or still the last one's. One k-point can split bonds that should be equal, by as much as 6% for a soft centre in a narrow gap, and so a splitting of that size doesn't show a real distortion. A guest's move off its site may be false too. Orbitals are Kohn–Sham ones at the supercell's one k-point, which misses the band edges, and count from that functional's own valence-band top with no correction for the cell's charge, so they aren't transition levels. The nearest atoms needn't all be bonded.", "host_band_edges_on_r²SCAN's_structure_with_the_mean_potentials_aligned": {"r²SCAN": {"valence_band_top_eV": 0.0, "conduction_band_bottom_eV": 2.4}, "HSE06": {"valence_band_top_eV": -0.42, "conduction_band_bottom_eV": 2.62}}, "host_static_permittivity_in_r²SCAN_principal_values": [8.8, 8.8, 8.8], "r²SCAN": {"moments_and_shares": "within VASP's atomic spheres", "nearest_atoms_of_the_replaced_atom_Å": {"S": [2.34, 2.34, 2.34], "Se": [2.42]}, "by_charge": {"+2": {"nearest_atoms_Å": {"S": [2.26, 2.27, 2.27], "Se": [2.37]}, "guest_off_its_site_Å": 0.02, "largest_move_of_a_host_atom_Å": 0.1, "the_cell's_moment_μB": 0, "highest_filled_orbital": {"eV": -0.38, "percent_on_the_guest": 46}, "lowest_empty_orbital": {"eV": 0.78, "percent_on_the_guest": 61}}, "+1": {"nearest_atoms_Å": {"S": [2.3, 2.32, 2.33], "Se": [2.41]}, "guest_off_its_site_Å": 0.14, "largest_move_of_a_host_atom_Å": 0.14, "the_cell's_moment_μB": 1, "moment_on_the_guest_μB": 0.68, "highest_filled_orbital": {"eV": 0.4, "percent_on_the_guest": 56}, "lowest_empty_orbital": {"eV": 1.16, "percent_on_the_guest": 64}}, "0": {"is_settled": false, "nearest_atoms_Å": {"S": [2.37, 2.38, 2.4], "Se": [2.42]}, "guest_off_its_site_Å": 0.1, "largest_move_of_a_host_atom_Å": 0.1, "the_cell's_moment_μB": 2, "moment_on_the_guest_μB": 1.47, "highest_filled_orbital": {"eV": 0.96, "percent_on_the_guest": 63}, "lowest_empty_orbital": {"eV": 1.49, "percent_on_the_guest": 65}}, "-1": {"nearest_atoms_Å": {"S": [2.41, 2.41, 2.41], "Se": [2.55]}, "guest_off_its_site_Å": 0.08, "largest_move_of_a_host_atom_Å": 0.1, "the_cell's_moment_μB": 3, "moment_on_the_guest_μB": 2.23, "highest_filled_orbital": {"eV": 1.71, "percent_on_the_guest": 86}, "lowest_empty_orbital": {"eV": 3.18, "percent_on_the_guest": 74}}}}, "HSE06": {"moments_and_shares": "Hirshfeld's and Voronoi's, in our DFT code", "nearest_atoms_of_the_replaced_atom_Å": {"S": [2.34, 2.34, 2.34], "Se": [2.42]}, "by_charge": {"+2": {"nearest_atoms_Å": {"S": [2.23, 2.23, 2.24], "Se": [2.36]}, "guest_off_its_site_Å": 0.03, "largest_move_of_a_host_atom_Å": 0.11, "the_cell's_moment_μB": 0, "highest_filled_orbital": {"eV": -0.53, "percent_on_the_guest": 21}, "lowest_empty_orbital": {"eV": 1.5, "percent_on_the_guest": 46}}, "+1": {"nearest_atoms_Å": {"S": [2.28, 2.29, 2.3], "Se": [2.39]}, "guest_off_its_site_Å": 0.16, "largest_move_of_a_host_atom_Å": 0.15, "the_cell's_moment_μB": 1, "moment_on_the_guest_μB": 0.69, "highest_filled_orbital": {"eV": 0.25, "percent_on_the_guest": 36}, "lowest_empty_orbital": {"eV": 1.94, "percent_on_the_guest": 50}}, "0": {"nearest_atoms_Å": {"S": [2.41, 2.41, 2.41], "Se": [2.53]}, "guest_off_its_site_Å": 0.09, "largest_move_of_a_host_atom_Å": 0.1, "the_cell's_moment_μB": 4, "moment_on_the_guest_μB": 2.98, "highest_filled_orbital": {"eV": 0.42, "percent_on_the_guest": 33}, "lowest_empty_orbital": {"eV": 2.38, "percent_on_the_guest": 74}}, "-1": {"nearest_atoms_Å": {"S": [2.4, 2.4, 2.4], "Se": [2.49]}, "guest_off_its_site_Å": 0.08, "largest_move_of_a_host_atom_Å": 0.08, "the_cell's_moment_μB": 3, "moment_on_the_guest_μB": 2.26, "highest_filled_orbital": {"eV": 1.49, "percent_on_the_guest": 48}, "lowest_empty_orbital": {"eV": 4.08, "percent_on_the_guest": 41}}}}, "DD-RSH-CAM": {"moments_and_shares": "Hirshfeld's and Voronoi's, in our DFT code", "nearest_atoms_of_the_replaced_atom_Å": {"S": [2.34, 2.34, 2.34], "Se": [2.42]}, "by_charge": {"+2": {"nearest_atoms_Å": {"S": [2.22, 2.23, 2.23], "Se": [2.31]}, "guest_off_its_site_Å": 0.01, "largest_move_of_a_host_atom_Å": 0.13, "the_cell's_moment_μB": 0, "highest_filled_orbital": {"eV": -0.57, "percent_on_the_guest": 9}, "lowest_empty_orbital": {"eV": 2.16, "percent_on_the_guest": 45}}, "+1": {"nearest_atoms_Å": {"S": [2.27, 2.29, 2.3], "Se": [2.39]}, "guest_off_its_site_Å": 0.17, "largest_move_of_a_host_atom_Å": 0.16, "the_cell's_moment_μB": 1, "moment_on_the_guest_μB": 0.76, "highest_filled_orbital": {"eV": 0.09, "percent_on_the_guest": 29}, "lowest_empty_orbital": {"eV": 2.59, "percent_on_the_guest": 49}}, "0": {"nearest_atoms_Å": {"S": [2.41, 2.42, 2.42], "Se": [2.51]}, "guest_off_its_site_Å": 0.09, "largest_move_of_a_host_atom_Å": 0.11, "the_cell's_moment_μB": 4, "moment_on_the_guest_μB": 3.12, "highest_filled_orbital": {"eV": 0.31, "percent_on_the_guest": 26}, "lowest_empty_orbital": {"eV": 3.38, "percent_on_the_guest": 72}}, "-1": {"nearest_atoms_Å": {"S": [2.42, 2.42, 2.42], "Se": [2.5]}, "guest_off_its_site_Å": 0.07, "largest_move_of_a_host_atom_Å": 0.1, "the_cell's_moment_μB": 3, "moment_on_the_guest_μB": 2.39, "highest_filled_orbital": {"eV": 1.44, "percent_on_the_guest": 73}, "lowest_empty_orbital": {"eV": 4.97, "percent_on_the_guest": 25}}}}}, "structure": {"host": {"relaxed_in": "r²SCAN", "relaxed_by": "our DFT code", "cell": {"a": 5.459}, "sites": [["Zn", "4e", 0.2564, 0.2564, 0.2564], ["Se", "1a", 0, 0, 0], ["S", "3c", 0, 0.5, 0.5]], "starting_structure": "an ordered model of a disordered alloy, made by putting other elements into a structure from the Materials Project or the Crystallography Open Database and relaxing it with the learned potential PET-OMat"}, "defect_in_r²SCAN": {"supercell_vectors_Å": [[-5.459, -5.459, 5.459], [-5.459, 5.459, 5.459], [-5.459, 0.0, -10.918]], "the_16_nearest_atoms_from_the_guest_by_charge_Å": {"+2": [["S", 1.27, -1.36, 1.28], ["S", -1.37, 1.27, 1.28], ["S", 1.28, 1.28, -1.36], ["Se", -1.37, -1.36, -1.38], ["Zn", 0.05, 2.68, 2.68], ["Zn", 2.68, 2.68, 0.06], ["Zn", 2.69, 0.06, 2.68], ["Zn", -0.09, 2.67, -2.85], ["Zn", 2.67, -0.08, -2.86], ["Zn", -2.85, 2.68, -0.09], ["Zn", 2.69, -2.86, -0.06], ["Zn", -0.07, -2.86, 2.7], ["Zn", -2.88, -0.08, 2.69], ["Zn", 0.02, -2.84, -2.86], ["Zn", -2.86, -2.84, 0.03], ["Zn", -2.87, 0.06, -2.85]], "+1": [["S", 1.28, -1.46, 1.24], ["S", 1.41, 1.12, -1.47], ["S", -1.48, 1.14, 1.39], ["Se", -1.35, -1.47, -1.35], ["Zn", 0.02, 2.5, 2.66], ["Zn", 2.69, 2.5, 0.0], ["Zn", 2.68, -0.11, 2.64], ["Zn", -0.03, 2.49, -2.83], ["Zn", -2.84, 2.5, -0.05], ["Zn", -0.01, -2.92, 2.64], ["Zn", 2.68, -2.93, -0.04], ["Zn", -2.89, -0.2, 2.73], ["Zn", -2.82, -0.11, -2.83], ["Zn", 2.73, -0.2, -2.91], ["Zn", 0.01, -2.92, -2.81], ["Zn", -2.82, -2.93, 0.02]], "0, not settled": [["S", -1.54, 1.26, 1.3], ["S", 1.3, 1.26, -1.54], ["S", 1.31, -1.53, 1.3], ["Se", -1.4, -1.39, -1.4], ["Zn", -0.07, 2.57, 2.6], ["Zn", 2.61, 2.57, -0.08], ["Zn", 2.61, -0.08, 2.61], ["Zn", -0.06, 2.6, -2.88], ["Zn", -2.88, 2.6, -0.06], ["Zn", -0.04, -2.89, 2.62], ["Zn", -2.89, -0.09, 2.64], ["Zn", 2.63, -2.9, -0.05], ["Zn", 2.64, -0.07, -2.9], ["Zn", -0.03, -2.84, -2.83], ["Zn", -2.83, -2.84, -0.03], ["Zn", -2.85, -0.05, -2.85]], "-1": [["S", -1.5, 1.34, 1.33], ["S", 1.34, -1.5, 1.33], ["S", 1.34, 1.34, -1.5], ["Se", -1.47, -1.47, -1.47], ["Zn", 2.61, -0.07, 2.61], ["Zn", -0.07, 2.61, 2.62], ["Zn", 2.62, 2.61, -0.08], ["Zn", -2.85, -0.03, 2.61], ["Zn", -0.02, -2.86, 2.61], ["Zn", 2.61, -2.86, -0.03], ["Zn", 2.62, -0.02, -2.86], ["Zn", -0.02, 2.62, -2.86], ["Zn", -2.86, 2.62, -0.02], ["Zn", -2.83, -2.85, -0.07], ["Zn", -2.84, -0.07, -2.84], ["Zn", -0.06, -2.85, -2.84]]}}}, "notes": {"on all the methods": ["Charges from +4 to −4 were calculated, in a supercell of 48 atoms whose images lie 9.5 Å apart. There, at one mean-value k-point, away from Γ, VASP relaxed 76 defect structures with PBEsol, and then, with r²SCAN, the best at each charge that the defect held. A relaxation stops, often at its first step in the second functional, once it is predicted to gain under 4 meV more in the first or 8 meV in the second (16 after its first step), and that gain is counted. One that runs out of steps may have up to 50 meV left. The size correction (after Kumagai and Oba) uses a static permittivity of 8.8. Of the structures in PBEsol, 28 began from random distortions, at charges of +2, +1, 0, −1 and −2. Where PBEsol left other forms near the best there, the lowest few were relaxed in r²SCAN too. Last, six in PBEsol began from the best structure of a nearby charge. That stage found no clearly lower state that is counted.", "An electron that might trap itself beside it wasn't sought.", "Only the nearest neighbours are listed, so longer bonds may be left out.", "Every value leaves out spin–orbit coupling, which in r²SCAN narrows the host's gap by 0.05 eV (2%).", "The host was relaxed with its symmetry kept. On a coarser k-mesh that both codes took, VASP's gap with the supercell's PAW files differs from our DFT code's in HSE06 by −0.020 eV (−0.7%), and in DD-RSH-CAM by −0.018 eV (−0.5%).", "DD-RSH-CAM's share of exact exchange comes from the electronic permittivity in r²SCAN, and wasn't made self-consistent. Fitted to the screening in the random-phase approximation on r²SCAN's bands, its inverse range is 1.28 Å⁻¹.", "The search can still miss a lower structure. In 91 settled defects of a random sample, twelve further random starting structures at each charge that they held lowered the least energy at some Fermi level by over 0.1 eV in 11, in r²SCAN's first supercell. The median of those falls was 0.4 eV (17% of the gap), and the largest 1.9 eV. Counting unstable charges too, 27 of 424 states fell by over 0.1 eV. This record's values include no such further random structures.", "To scale any error here, 0.1 eV is 3.3% of this crystal's gap in HSE06. The tests and other runs of ours that the methods' notes cite mostly used earlier builds of the programs."], "on r²SCAN": ["Aligned by the mean electrostatic potential, HSE06's valence-band top lies 0.42 eV below r²SCAN's, and its conduction-band bottom 0.22 eV above r²SCAN's, whose gap is 2.40 eV with the supercell's settings. Unless it is said below, a deep level stays put while those edges move, so its depth changes by that edge's shift.", "With r²SCAN, VASP also relaxed the states that are stable or nearly so in a larger supercell, of 96 atoms whose images lie 13.4 Å apart, and corrected them likewise. That changed their energies by −0.14 eV at +2, 0.00 eV at +1, −0.02 eV at 0 and −0.03 eV at −1. The results include those changes, while the structures and the relaxation that follows a capture are the first cell's. Any other charge takes the change of the nearest one that was repeated. Counting from the valence-band top, the first cell alone gave (+2/+1) at 0.52 eV; (+1/0) at 1.31 eV; (0/−1) at 2.08 eV. A still larger cell might move (+2/+1) by up to as much again, either way.", "At a charge of 0, with two unpaired electrons and 85% of the atoms' spin on one Ru, it has 3 S at 2.37 to 2.40 Å and 1 Se at 2.42 Å, where Zn had 3 S at 2.34 Å and 1 Se at 2.42 Å. At a charge of −1, with three unpaired electrons and 89% of the atoms' spin on one Ru, it has 3 S at 2.41 Å and 1 Se at 2.55 Å, where Zn had 3 S at 2.34 Å and 1 Se at 2.42 Å. At a charge of +1, with one unpaired electron and 81% of the atoms' spin on one Ru, it has 3 S at 2.32 Å and 1 Se at 2.41 Å, where Zn had 3 S at 2.34 Å and 1 Se at 2.42 Å. At a charge of +2, it has 3 S at 2.26 Å and 1 Se at 2.37 Å, where Zn had 3 S at 2.34 Å and 1 Se at 2.42 Å.", "These energies put the crystal 8 meV per atom above its competing phases of other formulas, which is within the functional's error, so it is taken as level with them, which narrows the chemical potentials' range or fixes them.", "At a charge of +1 the defect can capture an electron from the conduction-band bottom, which frees 1.74 eV. The atoms then move, by 2.4 amu^½ Å in mass-weighted distance, and give 0.33 eV to phonons, so the emission peaks at 1.41 eV. Of that relaxation, 0.11 eV is the correction for the cell's size, mostly for the ions' polarisation beyond it. The motion and its forces are only those within the cell. By the forces that set off that motion, the phonons' mean energy is 32 meV, and so the Huang–Rhys factor is 11. That makes the band 0.24 eV wide at half its height in the cold, and 0.33 eV at 300 K. The two states' parabolas cross 1.5 eV up, which is the classical barrier to capture without light. Any error in HSE06's gap passes into these energies. Stiff modes rule the phonons' mean energy, so the Huang–Rhys factor is a lower bound. This isn't the light of a transition within Ru's own d or f shells, which wasn't calculated. In our tests of an earlier version of this method in GaN, emission peaks were 0.15 to 0.9 eV too low, or 4 to 26% of its gap.", "Where Ru has a partly filled d or f shell, its levels are less sure, since r²SCAN misplaces such a shell. The spin isn't settled, since in the first supercell, with four unpaired electrons the charge of 0 lies only about 0.01 eV higher than with two.", "With the Fermi level at the valence-band top, the formation energy is 2.18 eV at a charge of +4, 11.60 eV at −3 and 15.63 eV at −4. By these runs those charges are never stable, and in a larger cell the defect may not keep them.", "The size correction reaches 2.1 eV in the first supercell, so the energy at a charge of +3 is less sure. HSE06 often makes so wide a gap too narrow, by a few tenths of an eV or, in the widest, by over 2 eV, so levels may lie further from one edge or both than is given, and one just inside the true gap may be missed. The edges' error also passes into the formation energies of charged states, and of those with a shallow or localised carrier.", "The chemical potentials rest on energies at 0 K in r²SCAN, by our DFT code, of the elements, the host and any competing phases, each relaxed within its symmetry and searched for lower magnetic states in small cells. Those phases were picked from lists of known and predicted crystals by earlier calculations and learned potentials' estimates, so one may have been missed. Unmeasured cells that seem to be only the host with a little of the guest weren't counted."], "on HSE06": ["Our DFT code then relaxed the perfect cell and eleven of the defect's structures in HSE06, on the same lattice. The perfect cell's atoms hardly moved. The valence-band top and the gap of 3.03 eV are HSE06's by our DFT code for the crystal's own cell, whose atoms were relaxed likewise, but on a k-mesh and with its symmetry kept. That hardly changed the gap.", "At each structure's end our DFT code searched for a lower electronic state, with the net spin free. The atoms were held in that search, so it can miss a state that is lower only once they have moved. For the states that count it found none more than 0.03 eV lower.", "With r²SCAN, VASP also relaxed the states that are stable or nearly so in a larger supercell, of 96 atoms whose images lie 13.4 Å apart, and corrected them likewise. That changed their energies by −0.14 eV at +2, 0.00 eV at +1, −0.02 eV at 0 and −0.03 eV at −1. HSE06 wasn't run in that cell, and its energies at those charges are given the same changes. A still larger cell might move a level by up to as much again, either way. Any other charge takes the change of the nearest one that was repeated.", "Counting from the valence-band top, the study from r²SCAN's energies, in the same gap, has (+2/+1) at 0.66 eV; (+1/0) at 1.29 eV; (0/−1) at 2.07 eV.", "At a charge of 0, with four unpaired electrons and 75% of the atoms' spin on one Ru, it has 3 S at 2.41 Å and 1 Se at 2.53 Å, where Zn had 3 S at 2.34 Å and 1 Se at 2.42 Å. At a charge of +1, with one unpaired electron and 69% of the atoms' spin on one Ru, it has 3 S at 2.29 Å and 1 Se at 2.39 Å, where Zn had 3 S at 2.34 Å and 1 Se at 2.42 Å. At a charge of −1, with three unpaired electrons and 75% of the atoms' spin on one Ru, it has 3 S at 2.40 Å and 1 Se at 2.49 Å, where Zn had 3 S at 2.34 Å and 1 Se at 2.42 Å. At a charge of +2, it has 3 S at 2.23 Å and 1 Se at 2.36 Å, where Zn had 3 S at 2.34 Å and 1 Se at 2.42 Å.", "The defect's own relaxation in HSE06 gained 0.10 eV at +4, 0.05 eV at +3, 0.03 eV at +2, 0.02 eV at +1, 0.01 eV at 0, 0.01 eV at −1, 0.03 eV at −2, 0.02 eV at −3 and 0.03 eV at −4.", "Of that relaxation, 0.13 eV is the correction for the cell's size, mostly for the ions' polarisation beyond it. The motion and its forces are only those within the cell. By the forces that set off that motion, the phonons' mean energy is 27 meV, and so the Huang–Rhys factor is 8.6. That makes the band 0.19 eV wide at half its height in the cold, and 0.27 eV at 300 K. The two states' parabolas cross 3.6 eV up, which is the classical barrier to capture without light. Any error in HSE06's gap passes into these energies. Stiff modes rule the phonons' mean energy, so the Huang–Rhys factor is a lower bound. This isn't the light of a transition within Ru's own d or f shells, which wasn't calculated. This hybrid's light, as it's calculated here, wasn't checked against measurement.", "Where Ru has a partly filled d or f shell, its levels are less sure, since its starting structures and spins come from semilocal functionals, and a hybrid too can misplace such a shell.", "HSE06 often makes so wide a gap too narrow, by a few tenths of an eV or, in the widest, by over 2 eV, so levels may lie further from one edge or both than is given, and one just inside the true gap may be missed."], "on DD-RSH-CAM": ["Our DFT code then relaxed the perfect cell and eleven of the defect's structures in DD-RSH-CAM, on the same lattice. The perfect cell's atoms hardly moved. The valence-band top and the gap of 3.71 eV are DD-RSH-CAM's by our DFT code for the crystal's own cell, whose atoms were relaxed likewise, but on a k-mesh and with its symmetry kept. That widened the gap by 0.01 eV. DD-RSH-CAM's share of exact exchange falls from 100% at short range to 18% at long range, which is the inverse of the crystal's electronic permittivity, and is half way between at 0.4 Å.", "At each structure's end our DFT code searched for a lower electronic state, with the net spin free. The atoms were held in that search, so it can miss a state that is lower only once they have moved. At a charge of 0 the state that counts is that search's, with four unpaired electrons, and lies 0.30 eV below the state with two unpaired electrons from which the search began, which is part of its gain on relaxing.", "With r²SCAN, VASP also relaxed the states that are stable or nearly so in a larger supercell, of 96 atoms whose images lie 13.4 Å apart, and corrected them likewise. That changed their energies by −0.14 eV at +2, 0.00 eV at +1, −0.02 eV at 0 and −0.03 eV at −1. DD-RSH-CAM wasn't run in that cell, and its energies at those charges are given the same changes. A still larger cell might move a level by up to as much again, either way. Any other charge takes the change of the nearest one that was repeated.", "As the Fermi level rises through the gap, the defect's charge goes from +2 to +1, then 0, then −1. (+2/+1) lies 0.67 eV above the valence-band top and 3.04 eV below the conduction-band bottom. (+1/0) lies 1.08 eV above the valence-band top and 2.63 eV below the conduction-band bottom. (0/−1) lies 2.60 eV above the valence-band top and 1.10 eV below the conduction-band bottom.", "Counting from the valence-band top, the study from r²SCAN's energies, in HSE06's gap of 3.0 eV, has (+2/+1) at 0.66 eV; (+1/0) at 1.29 eV; (0/−1) at 2.07 eV. That puts (+2/+1) 2.37 eV, (+1/0) 1.74 eV and (0/−1) 0.96 eV below HSE06's conduction-band bottom.", "At a charge of 0, with four unpaired electrons and 78% of the atoms' spin on one Ru, it has 3 S at 2.42 Å and 1 Se at 2.51 Å, where Zn had 3 S at 2.34 Å and 1 Se at 2.42 Å. At a charge of +1, with one unpaired electron and 75% of the atoms' spin on one Ru, it has 3 S at 2.27 to 2.30 Å and 1 Se at 2.39 Å, where Zn had 3 S at 2.34 Å and 1 Se at 2.42 Å. At a charge of −1, with three unpaired electrons and 79% of the atoms' spin on one Ru, it has 3 S at 2.42 Å and 1 Se at 2.50 Å, where Zn had 3 S at 2.34 Å and 1 Se at 2.42 Å. At a charge of +2, it has 3 S at 2.22 Å and 1 Se at 2.31 Å, where Zn had 3 S at 2.34 Å and 1 Se at 2.42 Å.", "The defect's own relaxation in DD-RSH-CAM gained 0.17 eV at +4, 0.10 eV at +3, 0.06 eV at +2, 0.03 eV at +1, 0.31 eV at 0, 0.01 eV at −1, 0.06 eV at −2, 0.06 eV at −3 and 0.10 eV at −4.", "At a charge of −1 the defect can capture a hole from the valence-band top, which frees 2.60 eV. The atoms then move, by 1.4 amu^½ Å in mass-weighted distance, and give 0.23 eV to phonons, so the emission peaks at 2.37 eV. Of that relaxation, 0.13 eV is the correction for the cell's size, mostly for the ions' polarisation beyond it. The motion and its forces are only those within the cell. By the forces that set off that motion, the phonons' mean energy is 29 meV, and so the Huang–Rhys factor is 8.0. That makes the band 0.20 eV wide at half its height in the cold, and 0.27 eV at 300 K. The two states' parabolas cross 6.0 eV up, which is the classical barrier to capture without light. Any error in DD-RSH-CAM's gap passes into these energies. Stiff modes rule the phonons' mean energy, so the Huang–Rhys factor is a lower bound. This isn't the light of a transition within Ru's own d or f shells, which wasn't calculated. This hybrid's light, as it's calculated here, wasn't checked against measurement.", "Where Ru has a partly filled d or f shell, its levels are less sure, since its starting structures and spins come from semilocal functionals, and a hybrid too can misplace such a shell."]}, "run_times": ["HSE06 single point, with a search for lower states, in our DFT code, 2 runs (48 atoms): 119 to 644 s each on 8 vCPUs (AMD EPYC, Intel Xeon).", "HSE06 relaxation, with a search for lower states, in our DFT code, 12 runs (48 atoms): 171 to 2,145 s each on 8 vCPUs (AMD EPYC, Intel Xeon).", "HSE06 band edges of the host in our DFT code, 2 runs (8 atoms): 8 to 19 s each on 16 vCPUs (AMD EPYC, Intel Xeon).", "HSE06 relaxation of the host's own cell in our DFT code (8 atoms): 12 s on 8 vCPUs (AMD EPYC).", "DD-RSH-CAM single point, with a search for lower states, in our DFT code, 2 runs (48 atoms): 456 to 626 s each on 8 vCPUs (Intel Xeon).", "DD-RSH-CAM relaxation, with a search for lower states, in our DFT code, 12 runs (48 atoms): 298 to 2,027 s each on 8 vCPUs (AMD EPYC, Intel Xeon).", "DD-RSH-CAM band edges of the host in our DFT code, 2 runs (8 atoms): 13 to 25 s each on 16 vCPUs (AMD EPYC, Intel Xeon).", "DD-RSH-CAM relaxation of the host's own cell in our DFT code (8 atoms): 11 s on 8 vCPUs (AMD EPYC).", "HSE06 single point of a reference in our DFT code, 2 runs (2 atoms): 20 to 35 s each on 8 vCPUs (AMD EPYC).", "r²SCAN single point, with a search for lower states, in our DFT code, 5 runs (48 atoms): 29 to 230 s each on 8 vCPUs (AMD EPYC, Intel Xeon).", "r²SCAN single point of a reference in our DFT code, 2 runs (2 atoms): 4 to 6 s each on 8 vCPUs (AMD EPYC).", "G₀W₀ of the host in our DFT code (8 atoms): 8 s on 16 vCPUs (AMD EPYC).", "G₀W₀ of a doped supercell in our DFT code (48 atoms): 50 s on 16 vCPUs (Intel Xeon)."]}